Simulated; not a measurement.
{"formula": "Dy2Cu12Ga5", "space_group": "R-3m", "property": "Bader charges", "method": {"name": "r²SCAN, with Bader's analysis of the density", "program": "our DFT code", "known_error": "In our tests on ten compounds of lanthanides with 4f in the core, our DFT code's charge on the lanthanide was 0.03 to 0.08 e higher than VASP's, and no other element's differed by more."}, "notes": ["A Bader charge is not an oxidation state: in a salt it's usually smaller, and in an alloy it also counts how the atoms share the space.", "Our own script averages the atoms' charges, and gives any maximum of the density on a bond between two like atoms of a non-metal or metalloid to those atoms.", "Electrons between the atoms, as in an electride, count as an atom's unless the density has a maximum there.", "The remaining notes are on the crystal's structure and ground state.", "Dy is calculated as trivalent, with its 4f electrons held in the core, so their moment and levels are left out. Its PAW file is pslibrary's, regenerated with an added f projector that was set by agreement with VASP."], "values": {"mean_charges_e": {"Dy": 1.64, "Cu": -0.27, "Ga": -0.01}, "mean_basin_volumes_Å3": {"Dy": 16.3, "Cu": 13.8, "Ga": 14.2}}, "structure": {"cell": {"a": 8.612, "c": 12.557}, "sites": [["Dy", "6c", 0, 0, 0.3458], ["Cu", "18f", 0.3023, 0, 0], ["Cu", "18h", 0.1639, 0.8361, 0.487], ["Ga", "6c", 0, 0, 0.0972], ["Ga", "9d", 0.5, 0, 0.5]], "relaxed_in": "r²SCAN", "starting_structure": "a calculated one from the Materials Project"}, "ground_state": {"method": "r²SCAN", "program": "our DFT code", "energy_above_hull_meV_per_atom": 53, "magnetic_order_without_4f_moments": "none"}, "run_times": {"this_property": ["Our DFT code, r²SCAN single point with Bader charges (19 atoms, 400 k-points): 32 s on 16 vCPUs (AMD EPYC)."]}}